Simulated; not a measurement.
{"formula": "ScMg3Pt3", "space_group": "Cmmm", "property": "relaxed structure and formation energy", "method": {"name": "r²SCAN", "program": "our DFT code", "known_error": "On alloys and other crystals with few anions or none in our tests, it missed measured formation enthalpies by 0.05 eV per atom and volumes by 1.5% on average. Its competing phases and elements may have used any of our builds. Put on one zero, their energies agreed within 0.13 meV per atom in nine of ten, but about one magnetic run in fifty ended in another state."}, "notes": ["A learned potential took the relaxation's first steps, and DFT finished it. No distortion of lower symmetry was looked for, except any that an order of spins or orbitals brings, so the crystal may be unstable against one.", "The values with spin–orbit coupling rest on a further run, with no atom moved. All the others leave it out. In our tests on six compounds, our DFT code and VASP differed by 0.01 eV per atom on average in the coupling's effect on the formation energy.", "The hull is built from a list of measured and predicted phases of these elements, in the same method. Most of those were relaxed by a learned potential and then loosely by DFT, which in a few left the potential's cell as it was.", "In our tests the cohesive energies of 22 transition metals missed by 0.4 eV per atom on average, and a compound carries its elements' errors in proportion.", "The states at the Fermi level are averaged over about 0.1 eV.", "A label such as Mg1 counts that element's sites, in the structure's order.", "The formation energy is relative to hcp Sc (ferromagnetic in r²SCAN, unlike the real metal; the moments lower that metal by about 40 meV per Sc atom), hcp Mg and fcc Pt.", "Our list of phases has no other structure of this formula, so none was compared."], "values": {"formation_energy_eV_per_atom": -0.875, "energy_above_hull_meV_per_atom": 93, "cohesive_energy_eV_per_atom": 4.62, "band_gap_eV": 0.0, "states_at_fermi_level_per_eV_per_atom": 0.35, "unenhanced_sommerfeld_coefficient_mJ_per_K2_per_mol_of_atoms": 0.83, "density_g_per_cm3": 9.17, "volume_Å3_per_atom": 18.18, "magnetic_order": "none", "formation_energy_with_spin_orbit_eV_per_atom": -0.848, "band_gap_with_spin_orbit_eV": 0.0, "states_at_fermi_level_with_spin_orbit_per_eV_per_atom": 0.33, "dimensions_of_bonding": 3, "is_polar": false, "nearest_neighbours_Å": {"Sc–Pt": 2.71, "Mg–Pt": 2.73}, "neighbours": {"Sc": "6 Pt (2 at 2.71 and 4 at 2.77 Å) and 6 Mg (2 at 2.97, 2 at 3.20 and 2 at 3.35 Å)", "Mg1": "6 Pt (4 at 2.74 and 2 at 2.78 Å), 2 Sc at 2.97 Å and 2 Mg at 3.21 Å", "Mg2": "6 Pt at 2.76 Å, 2 Mg at 2.97 Å and 4 Sc (2 at 3.20 and 2 at 3.35 Å)", "Mg3": "6 Pt (4 at 2.73 and 2 at 2.75 Å) and 4 Mg (2 at 2.97 and 2 at 3.21 Å)", "Pt1": "2 Sc at 2.71 Å, 6 Mg (2 at 2.75, 2 at 2.76 and 2 at 2.78 Å) and 2 Pt at 2.88 and 3.05 Å", "Pt2": "6 Mg (2 at 2.73, 2 at 2.74 and 2 at 2.76 Å), 2 Sc at 2.77 Å and 2 Pt at 2.92 and 3.02 Å"}, "lowest_mixture_of_other_formulas": [{"formula": "ScMgPt2", "space_group": "P4/mmm", "share_of_atoms": 0.571, "formation_energy_eV_per_atom": -1.14, "structure_is_from": "OQMD"}, {"formula": "Mg2Pt", "space_group": "I4/mcm", "share_of_atoms": 0.429, "formation_energy_eV_per_atom": -0.739, "structure_is_from": "the Materials Project"}], "energy_above_that_mixture_meV_per_atom": 93}, "structure": {"cell": {"a": 9.239, "b": 9.284, "c": 5.936}, "sites": [["Sc", "4g", 0.2419, 0, 0], ["Mg", "4h", 0.2572, 0, 0.5], ["Mg", "4i", 0, 0.2472, 0], ["Mg", "4j", 0, 0.2527, 0.5], ["Pt", "4k", 0, 0, 0.2571], ["Pt", "8m", 0.25, 0.25, 0.254]], "relaxed_in": "r²SCAN", "before_relaxation": {"source": "a calculated one from the Alexandria database", "space_group": "Cmmm", "cell": {"a": 9.292, "b": 9.362, "c": 5.95}, "sites": [["Sc", "4g", 0.2418, 0, 0], ["Mg", "4h", 0.2619, 0, 0.5], ["Mg", "4i", 0, 0.25, 0], ["Mg", "4j", 0, 0.2521, 0.5], ["Pt", "4k", 0, 0, 0.2567], ["Pt", "8m", 0.25, 0.25, 0.2537]]}}, "notes_on_the_results": {"notes": ["No lower state came from starting with parallel or opposed spins."]}, "run_times": {"relaxation_and_ground_state": ["The learned potential PET-MAD, first guess at the structure, which DFT may not use (14 atoms): 12 s on 4 vCPUs (AMD EPYC).", "Our DFT code, r²SCAN single point, 6 runs (14 atoms): from 21 s (128 k-points, light settings) to 69 s (128 k-points, spin-polarised, light settings) on 4 vCPUs (Intel Xeon), summing to 4.3 min.", "Our DFT code, r²SCAN single point, 5 runs: from 10 s to 40 s (both of those: 28 atoms, 4×4×4 k-mesh, spin-polarised, light settings) on 16 vCPUs, summing to 2.0 min.", "Our DFT code, r²SCAN relaxation (14 atoms, 144 k-points, 5 steps): 15 s on 16 vCPUs (Intel Xeon).", "Our DFT code, r²SCAN single point with band energies (14 atoms, 180 k-points, bands at 154 k-points): 14 s on 16 vCPUs (Intel Xeon).", "Our DFT code, r²SCAN single point with density of states (14 atoms, 108 k-points, 864-point k-mesh for the density of states): 9 s on 16 vCPUs (Intel Xeon).", "Our DFT code, r²SCAN+SOC single point with density of states (14 atoms, 108 k-points, 864-point k-mesh for the density of states): 24 s on 16 vCPUs (AMD EPYC).", "Together these used 67 vCPU-minutes."]}}